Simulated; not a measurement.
{"formula": "MgRuGa", "space_group": "I4mm", "property": "Mössbauer parameters", "of": {"nucleus": "99Ru"}, "method": {"name": "r²SCAN", "program": "dft", "known_error": "In our tests its isomer shifts missed 11 measured ones by 0.06 mm/s on average, of a range of 1.9."}, "notes": ["The parameters are for atoms at rest. Velocities are for the γ ray of 89.4 keV. The coupling is eQVzz, for the excited level's tabulated quadrupole moment Q of +231 mb (Stone, IAEA, INDC(NDS)-0833, 2021).", "The isomer shift is against Ru metal, from the density at the nucleus by a straight line that is fitted to the measured shifts of 11 sites. Four of those are complex ions, which we calculated in salts of our own choice. We haven't compared this nucleus's calculated couplings with measured ones."], "caution": "The crystal's structure or ground state is in some doubt; see the notes after the results.", "values": {"sites": {"Ru": {"isomer_shift_mm_per_s": -0.53, "quadrupole_coupling_mm_per_s": 0.28, "Vzz_1e21_V_per_m2": 3.62, "asymmetry": 0, "Vzz_axis": "along c"}}}, "structure": {"cell": {"a": 3.191, "c": 9.027}, "sites": [["Mg", "2a", 0, 0, 0], ["Ru", "2a", 0, 0, 0.324], ["Ga", "2a", 0, 0, 0.6982]], "relaxed_in": "r²SCAN", "starting_structure": "a calculated one from the Alexandria database"}, "ground_state": {"method": "r²SCAN", "program": "dft", "energy_above_hull_meV_per_atom": 37, "magnetic_order": "none"}, "notes_on_the_results": {"notes": ["By Löwdin's projections, Ru's d orbitals hold 7.81 electrons, and dxy + dx²−y² − (dxz + dyz)/2 − dz² is −0.20, with z along the axis of Vzz. These counts move charge from anions to cations, so they compare only between sites with like neighbours, and to about 0.03 electron. A positive imbalance makes Vzz more positive, but uneven p orbitals, which aren't counted, often outweigh it.", "The remaining notes are on the crystal's structure and ground state.", "Another structure of this formula, one from OQMD in space group Cmcm, lies 7 meV per atom below the crystal."]}, "run_times": {"this_property": ["r²SCAN single point with electric field gradients (3 atoms, 23,328 k-points): 10 s on 16 vCPUs (AMD EPYC).", "r²SCAN single point with electric field gradients (3 atoms, 9,000 k-points): 38 s on 4 vCPUs (Intel Xeon).", "r²SCAN single point (3 atoms, 4,608 k-points): 27 s on 4 vCPUs (Intel Xeon).", "Together these used 7.0 vCPU-minutes."]}}